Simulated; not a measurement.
{"formula": "RbGdO2", "space_group": "R-3m", "property": "dielectric response", "method": {"name": "r²SCAN finite displacements for the vibrations and the Born charges, by forces and Berry phases, and HSE06 perturbation theory for the electronic permittivity, at 0 K, in its magnetic order and averaged over that order's domains", "program": "dft", "known_error": "In our tests of this method on magnetic insulators in which HSE06 gave a value, most of them with a U, the electronic permittivity was typically 5% from the measured one (12 crystals, whose mean errors reached 10%), and the static one typically 7% (15, many measured at room temperature, whose mean errors reached 21%)."}, "notes": ["The indices and the reflectance, at normal incidence, hold well below the gap and above the vibrations, and the polarisability is by Clausius and Mossotti's relation. A single permittivity is a mean over directions, and the single index and the reflectance follow from the mean electronic permittivity. The principal indices are listed lowest first, and the birefringence is their spread.", "Tensors have x along a and y in the plane of a and b, and a Born tensor is that of the atom at its site's listed position, with a row for each direction of the field.", "The listed frequencies are harmonic, at Γ and transverse, with each degenerate set given once. Stability away from Γ wasn't calculated.", "The remaining notes are on the crystal's structure and ground state.", "The gap in r²SCAN is typically 20 to 30% too narrow, by our tests.", "r²SCAN can choose the wrong magnetic order, or give one to a crystal that really has none."], "caution": "Some of these results are doubtful; see the notes after them.", "structure": {"cell": {"a": 3.542, "c": 19.568}, "sites": [["Rb", "3a", 0, 0, 0], ["Gd", "3b", 0, 0, 0.5], ["O", "6c", 0, 0, 0.2261]], "relaxed_in": "r²SCAN", "starting_structure": "a measured one from the Crystallography Open Database"}, "values": {"static_permittivity": 16.2, "electronic_permittivity": 3.41, "ionic_permittivity": 12.8, "refractive_index": 1.85, "principal_refractive_indices": [1.771, 1.883, 1.883], "birefringence": 0.112, "reflectance_below_the_gap": 0.088, "electronic_polarisability_Å3_per_formula_unit": 7.53, "static_permittivity_tensor": [[19.3, 0, 0], [0, 19.3, 0], [0, 0, 10.1]], "electronic_permittivity_tensor": [[3.55, 0, 0], [0, 3.55, 0], [0, 0, 3.14]], "born_charges_e": [{"site": "Rb", "mean": 1.27, "tensor": [[1.07, 0, 0], [0, 1.07, 0], [0, 0, 1.67]]}, {"site": "Gd", "mean": 3.71, "tensor": [[4.33, 0, 0], [0, 4.33, 0], [0, 0, 2.47]]}, {"site": "O", "mean": -2.49, "tensor": [[-2.7, 0, 0], [0, -2.7, 0], [0, 0, -2.07]]}], "infrared_active_frequencies_cm-1": [68, 141, 216, 319], "permittivity_that_each_adds": [0.14, 1.15, 10.3, 1.16], "other_optical_frequencies_cm-1": [336, 463], "highest_polar_longitudinal_frequency_cm-1": 501}, "ground_state": {"method": "r²SCAN", "program": "dft", "energy_above_hull_meV_per_atom": 0, "magnetic_order": "antiferromagnetic"}, "notes_on_the_results": {"notes": ["Those differ slightly, which adds to the error of any difference between the runs, and can by itself fail a check.", "Perturbation theory here doesn't take r²SCAN with spin, so the electronic permittivity is HSE06's, on the same structure. The field's k-mesh was a little too coarse. So HSE06's response is corrected by half of the change that PBEsol shows from that mesh to a converged one, since HSE06's electronic permittivity changed by about that share in our tests. Uncorrected, the mean electronic permittivity is 3.38.", "Of the 12.8 that the ions add to the mean permittivity, 10.3 comes from the vibration at 216 cm⁻¹ (kinetic energy 86% O and 13% Gd), 1.16 from that at 319 cm⁻¹ (76% O and 22% Gd) and 1.15 from that at 141 cm⁻¹ (68% Rb, 20% Gd and 12% O). The lowest vibration that adds 0.1 or more is at 68 cm⁻¹ (68% Rb and 30% Gd), and adds 0.14. The polar vibrations' mean frequency, weighted by what each adds and taken over inverse squares, is 200 cm⁻¹.", "The lowest optical vibration's kinetic energy is 68% Rb and 30% Gd, and the highest one's 100% O.", "The structure's symmetry forbids piezoelectricity.", "For comparison, the crystal was relaxed again and calculated wholly in PBEsol. Its volume there is 2.4% smaller. Its gap on the k-mesh is then 3.26 eV. That gives a mean electronic permittivity of 4.00 and a static one of 18.0, with the lowest vibration at 67 cm⁻¹. That relaxation, and any run in PBEsol with phonons or Berry phases, count in this record's times, but not in its values."]}, "run_times": {"this_property": ["r²SCAN finite-difference Γ-point phonons with their ground state (8 atoms, 80 k-points, spin-polarised): 69 s on 16 vCPUs (AMD EPYC).", "r²SCAN single point with Berry-phase polarisation, 5 runs (8 atoms, 196 k-points, spin-polarised): 16 to 33 s each on 4 vCPUs (AMD EPYC), summing to 2.4 min.", "r²SCAN single point with Berry-phase polarisation, 4 runs (8 atoms, 196 k-points, spin-polarised): 15 to 21 s each on 16 vCPUs (AMD EPYC), summing to 71 s.", "HSE06 single point (8 atoms, 16 k-points, spin-polarised): 11 s on 16 vCPUs (AMD EPYC).", "HSE06 DFPT permittivity and Born charges with their ground state (8 atoms, 16 k-points, spin-polarised): 6.8 min on 16 vCPUs (AMD EPYC).", "PBEsol single point, 3 runs (8 atoms, spin-polarised): from 7 s (80 k-points) to 20 s (270 k-points) on 4 vCPUs (AMD EPYC), summing to 40 s.", "PBEsol single point with band energies, 2 runs (8 atoms, 270 k-points, bands at 143 k-points, spin-polarised): 10 to 12 s each on 16 vCPUs (AMD EPYC).", "PBEsol single point with band energies, 2 runs (8 atoms, 270 k-points, spin-polarised): 16 s (bands at 34 k-points) and 17 s (bands at 39 k-points) on 4 vCPUs (AMD EPYC).", "PBEsol DFPT permittivity and Born charges with their ground state (8 atoms, 16 k-points, spin-polarised): 45 s on 4 vCPUs (AMD EPYC).", "PBEsol DFPT permittivity and Born charges with their ground state (8 atoms, 80 k-points, further k-points of its own for the field's response, spin-polarised): 17 s on 16 vCPUs (AMD EPYC).", "PBEsol relaxation (8 atoms, 80 k-points, spin-polarised, 6 steps): 12 s on 4 vCPUs (AMD EPYC).", "PBEsol DFPT Γ-point phonons, permittivity and Born charges with their ground state (8 atoms, 80 k-points, further k-points of its own for the field's response, spin-polarised): 29 s on 16 vCPUs (AMD EPYC).", "Together these used 3.1 vCPU-hours."]}}